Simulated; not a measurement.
{"formula": "In2Rh2O7", "space_group": "Fd-3m", "property": "optical response and colour of a metal", "method": {"name": "r²SCAN", "program": "dft", "known_error": "In our tests on 21 metals, its reflectance near 633 nm missed the measured one by 4 percentage points in the median, but by 19 to 28 in copper, TiN and AuAl₂, and in an earlier test by 38 in VN."}, "notes": ["The spectrum is that of independent particles, without local fields or spin–orbit coupling. The free electrons' damping isn't calculated, but taken as 0.1 eV. The transitions between bands are smeared by 0.1 eV, and their lifetimes, which would smooth peaks and dips, are left out.", "A reflectance is a flat surface's at normal incidence, and the colour is that of its mirror reflection in daylight. They and ε are means over polarisations. The film is free-standing and has that mean ε, and the sunlight is AM1.5G. The sphere is far smaller than the wavelength, and a value for a range is a mean over photon energy.", "These are the figures of the magnetic order that is given, and can change much with that order. The plasma energy and colour can be far off if the moments are false.", "The lowest plasmon is taken as the first energy at which ε₁ rises through zero with an ε₂ under 2, or under 5 if that zero is sharp.", "The remaining notes are on the crystal's structure and ground state.", "Without a U, r²SCAN can turn an insulating oxide or halide with moments into a metal.", "r²SCAN can give a metal moments that are too large, or that the real one lacks, and can choose the wrong order."], "caution": "The crystal's structure or ground state is in some doubt; see the notes after the results.", "structure": {"origin_choice": 2, "cell": {"a": 9.948}, "sites": [["In", "16c", 0, 0, 0], ["Rh", "16d", 0.5, 0.5, 0.5], ["O", "8a", 0.125, 0.125, 0.125], ["O", "48f", 0.4125, 0.125, 0.125]], "relaxed_in": "r²SCAN", "starting_structure": "a calculated one from the Alexandria database"}, "values": {"unscreened_plasma_energy_of_free_electrons_eV": 1.41, "lowest_plasmon_eV": null, "interband_onset_eV": null, "reflectance_percent": {"450 nm": 25, "550 nm": 22, "633 nm": 20, "650 nm": 20}, "permittivity_at_633_nm": {"ε1": 6.6, "ε2": 1.3}, "interband_ε2": {"0.5 eV": 20, "0.75 eV": 6.1, "1 eV": 3.5, "1.25 eV": 0.45, "1.5 eV": 0.6, "2 eV": 1.3, "3 eV": 2.1, "5 eV": 7.1}, "colour_CIELAB": {"L*": 54, "a*": -1, "b*": -5, "C*": 5}, "sunlight_absorbed_by_an_opaque_piece_percent": 75, "daylight_through_a_10_nm_film_percent": 77, "absorption_of_a_small_sphere_in_water_um2_per_um3": {"400 to 700 nm": 2.9, "700 to 1350 nm": 5.8}, "mean_interband_ε2_from_800_to_2500_nm": 4.2}, "ground_state": {"method": "r²SCAN", "program": "dft", "energy_above_hull_meV_per_atom": 41, "magnetic_order": "ferromagnetic"}, "notes_on_the_results": {"notes": ["The mean ε₁ first rises through zero at 1.09 eV, but with an ε₂ of 2.0 that is too damped to count as a plasmon. With such a loss a zero counts only if its width is under a fifth of its energy, and this one's width is 0.28 eV, which depends on the assumed damping. The mean ε has no plasmon up to 24 eV.", "Up to 8 eV, the mean ε₂ of the transitions between bands has local peaks of 12 at 3.6 eV and 11 at 5.5 eV. It is already over 1 at 0.3 eV, the lowest energy that is looked at, so no onset is given. But it falls under 1 higher up. Counting only energies below 5 eV, it stays there longest from 1.16 eV, and that stretch ends at 1.57 eV.", "Between 0.5 and 5 eV, a small sphere of it in water absorbs with its most prominent peak at 1.03 eV, where its cross-section for each volume is 19 μm² per μm³ and ε is −0.65 + 3.1i. By 5 eV that cross-section has risen further, to 32. The sphere's plasmon needs ε₁ near −3.5 and a small ε₂.", "The remaining notes are on the crystal's structure and ground state.", "The Rh ions lie on a symmetry axis and, by a rough count from the net moment, may have their d level partly filled. Uniform strains that split it led to no clearly lower state, but no run started from a Jahn–Teller distortion that alternates from ion to ion. So r²SCAN could have missed a gap that needs such a distortion, or an order of the orbitals or charges.", "The ground state leaves out spin–orbit coupling, which is strong on Rh, and can change or remove the moments, and with them the order and any gap."]}, "run_times": {"this_property": ["r²SCAN single point with independent-particle optics (22 atoms, 8×8×8 k-mesh, 205 bands, k·p interpolation between the k-points, spin-polarised): 48 s on 16 vCPUs (Intel Xeon)."]}}